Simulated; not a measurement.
{"formula": "Co(PF6)2", "space_group": "P-1", "property": "electronic permittivity and Born charges", "method": {"name": "HSE06 perturbation theory, with the ions held, on the structure from r²SCAN+U+rVV10 (U = 2.3 eV on Co), in its magnetic order", "program": "dft", "known_error": "In our tests of HSE06 on 15 magnetic insulators, beside four in which it gave no value or didn't finish, the electronic permittivity was typically 6% from the measured one, and no crystal's mean error was much over 10%, except in two compounds of Eu, whose values were 20 and 51% too high, but no tested crystal was made of layers or chains."}, "notes": ["The indices and the reflectance, at normal incidence, hold well below the gap and above the vibrations, and the polarisability is by Clausius and Mossotti's relation. A single permittivity is a mean over directions, and the single index and the reflectance follow from the mean electronic permittivity. The principal indices are listed lowest first, and the birefringence is their spread.", "Tensors have x along a and y in the plane of a and b, and a Born tensor is that of the atom at its site's listed position, with a row for each direction of the field. An element's sites are numbered in the structure's order.", "The structure's stability wasn't tested in HSE06.", "The remaining notes are on the crystal's structure and ground state.", "In our tests on five chlorides and bromides, the gap in r²SCAN with a U was up to 1.5 eV too narrow. We have tested no fluoride, whose gap may be several eV too narrow.", "r²SCAN+U+rVV10 can choose the wrong magnetic order, or give one to a crystal that really has none."], "caution": "The crystal's structure or ground state is in some doubt; see the notes after the results.", "structure": {"cell": {"a": 4.726, "b": 5.056, "c": 8.152, "alpha": 74.55, "beta": 90.04, "gamma": 62.06}, "sites": [["Co", "1a", 0, 0, 0], ["P", "2i", 0.2572, 0.5054, 0.7397], ["F", "2i", 0.0053, 0.2832, 0.421], ["F", "2i", 0.0101, 0.7138, 0.8609], ["F", "2i", 0.083, 0.2781, 0.7941], ["F", "2i", 0.4234, 0.7155, 0.7155], ["F", "2i", 0.491, 0.7263, 0.0701], ["F", "2i", 0.501, 0.7253, 0.3517]], "relaxed_in": "r²SCAN+U+rVV10 (U = 2.3 eV on Co)", "starting_structure": "a guess, made by putting other elements into a known structure and scaling its cell"}, "values": {"electronic_permittivity": 2.03, "refractive_index": 1.42, "principal_refractive_indices": [1.416, 1.424, 1.429], "birefringence": 0.012, "reflectance_below_the_gap": 0.03, "electronic_polarisability_Å3_per_formula_unit": 9.98, "electronic_permittivity_tensor": [[2.03, 0, 0], [0, 2.04, 0], [0, 0, 2.01]], "born_charges_e": [{"site": "Co", "mean": 2.32, "tensor": [[2.34, -0.05, -0.17], [0.05, 2.54, -0.05], [0.12, -0.04, 2.09]]}, {"site": "P", "mean": 4.1, "tensor": [[4.1, 0.06, 0.19], [-0.06, 4.1, 0.01], [-0.19, -0.01, 4.1]]}, {"site": "F1", "mean": -0.77, "tensor": [[-0.67, 0.06, -0.19], [0.08, -0.63, 0.12], [-0.22, 0.17, -1.01]]}, {"site": "F2", "mean": -0.99, "tensor": [[-0.68, 0.11, 0.09], [0.16, -1.4, -0.57], [0.11, -0.48, -0.91]]}, {"site": "F3", "mean": -1.0, "tensor": [[-1.29, -0.47, 0.38], [-0.45, -0.88, 0.27], [0.39, 0.25, -0.83]]}, {"site": "F4", "mean": -0.76, "tensor": [[-0.92, -0.22, 0.01], [-0.22, -0.76, 0.01], [0.07, 0.03, -0.6]]}, {"site": "F5", "mean": -0.98, "tensor": [[-1.04, 0.3, -0.46], [0.31, -0.83, 0.35], [-0.34, 0.28, -1.07]]}, {"site": "F6", "mean": -0.76, "tensor": [[-0.68, 0.18, 0.07], [0.16, -0.87, -0.15], [0.12, -0.22, -0.73]]}]}, "ground_state": {"method": "r²SCAN+U+rVV10", "program": "dft", "energy_above_hull_meV_per_atom": 16, "magnetic_order": "antiferromagnetic", "kind_of_order_is_decided_in_this_method": false}, "notes_on_the_results": {"notes": ["Light that passes straight through the layers has indices of 1.424 and 1.429, which differ by 0.004.", "The remaining notes are on the crystal's structure and ground state.", "The magnetic order is undecided, since the lowest states are too close to rank with confidence."]}, "run_times": {"this_property": ["HSE06 single point (30 atoms, 12 k-points, spin-polarised): 6.5 min on 16 vCPUs (Intel Xeon).", "HSE06 DFPT permittivity and Born charges with their ground state (30 atoms, 12 k-points, further k-points of its own for the field's response, spin-polarised): 5.0 min on 32 vCPUs (Intel Xeon).", "Together these used 4.4 vCPU-hours."]}}